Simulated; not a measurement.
{"formula": "Li2HfZrO2N2", "space_group": "P4/mmm", "property": "Bader charges", "method": {"name": "r²SCAN, with Bader's analysis of the density", "program": "our DFT code", "known_error": "In our tests on over 100 crystals, our DFT code's and VASP's mean charges of an element differed by 0.01 e in the median, and by about 0.3 e at most, in perchlorates, where our DFT code's match a calculation with all the electrons."}, "notes": ["A Bader charge is not an oxidation state: in a salt it's usually smaller, and in an alloy it also counts how the atoms share the space.", "Our own script averages the atoms' charges, and gives any maximum of the density on a bond between two like atoms of a non-metal or metalloid to those atoms.", "The values leave out spin–orbit coupling.", "The remaining notes are on the crystal's structure and ground state.", "The ground state's two gaps alone don't show whether spin–orbit coupling has inverted the bands."], "caution": "The crystal's structure or ground state is in some doubt; see the notes after the results.", "structure": {"cell": {"a": 4.45, "c": 4.198}, "sites": [["Li", "2e", 0, 0.5, 0.5], ["Hf", "1a", 0, 0, 0], ["Zr", "1c", 0.5, 0.5, 0], ["O", "1b", 0, 0, 0.5], ["O", "1d", 0.5, 0.5, 0.5], ["N", "2f", 0, 0.5, 0]], "relaxed_in": "r²SCAN", "starting_structure": "a calculated one from the Open Quantum Materials Database"}, "values": {"mean_charges_e": {"Li": 0.89, "Hf": 2.47, "Zr": 2.43, "O": -1.47, "N": -1.88}, "mean_basin_volumes_Å3": {"Li": 2.9, "Hf": 10.4, "Zr": 10.3, "O": 14.2, "N": 14.2}}, "ground_state": {"method": "r²SCAN", "program": "our DFT code", "energy_above_hull_meV_per_atom": 43, "magnetic_order": "none"}, "notes_on_the_results": {"notes": ["The remaining notes are on the crystal's structure and ground state.", "In r²SCAN, a gap as narrow as this crystal's is often half the real one, or less."]}, "run_times": {"this_property": ["Our DFT code, r²SCAN single point with Bader charges (8 atoms, 432 k-points): 9 s on 4 vCPUs (Intel Xeon)."]}}